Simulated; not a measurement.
{"material": "amorphous Hf₆₈Si₃₂ oxide", "nominal_atomic_percent": {"Hf": 22.67, "O": 66.67, "Si": 10.67}, "how_its_cells_were_made": "The learned potential PET-MAD-S 1.6 cooled 6 melts of about 102 atoms (starting temperature 4300 to 4400 K) at 94 to 98 K/ps, with its pressure corrected to DFT's, to 45% of their starting temperature, and then to 300 K in a few ps. VASP, in r²SCAN+rVV10 without spin, then relaxed each glass's atoms and volume at 0 K. Springs kept the hot anions from pairing. So fast a quench leaves more disorder than a real glass has, and the composition may really crystallise or unmix.", "cell": "Number 5 of 6. One cell's values scatter about the glass's.", "atoms_in_the_cell": {"Hf": 23, "O": 68, "Si": 11}, "structure": {"method": "A learned potential's quench, last relaxed in r²SCAN+rVV10 by our DFT code.", "cubic_cell_side_angstrom": 11.21, "positions_angstrom": {"Hf": [[1.26, 2.86, 7.85], [7.65, 1.71, 5.25], [7.09, 0.19, 0.74], [4.54, 5.85, 10.63], [9.6, 4.76, 0.47], [1.18, 10.41, 6.26], [5.56, 8.72, 0.34], [3.13, 8.11, 8.6], [8.36, 2.52, 8.94], [9.38, 9.59, 3.93], [6.9, 5.63, 7.76], [1.96, 4.49, 4.71], [3.79, 4.73, 7.46], [5.55, 4.09, 4.53], [1.41, 4.49, 1.16], [2.61, 9.79, 2.95], [2.97, 7.61, 5.34], [6.64, 3.55, 1.22], [0.18, 1.39, 4.36], [3.87, 1.08, 4.84], [4.08, 6.07, 2.58], [9.53, 4.07, 3.73], [6.1, 10.0, 4.02]], "O": [[0.8, 7.29, 8.81], [1.32, 9.68, 1.42], [0.5, 5.72, 11.0], [0.83, 1.38, 6.46], [4.64, 7.8, 10.0], [6.22, 1.65, 1.56], [6.41, 9.92, 1.96], [1.53, 1.83, 9.81], [9.6, 8.3, 9.26], [10.36, 7.28, 6.87], [1.81, 4.41, 6.68], [2.57, 2.94, 0.73], [3.09, 5.68, 0.76], [6.96, 1.35, 10.0], [1.18, 6.51, 5.18], [9.45, 2.1, 4.41], [7.15, 6.8, 6.19], [0.39, 3.38, 4.2], [5.53, 4.4, 6.52], [9.95, 5.46, 5.02], [2.19, 5.13, 2.85], [8.85, 0.91, 1.09], [4.59, 9.34, 7.89], [7.83, 11.04, 4.33], [11.0, 0.37, 11.13], [11.15, 1.06, 2.44], [9.84, 10.0, 2.08], [10.33, 2.01, 9.07], [3.19, 0.1, 6.56], [3.61, 6.75, 7.08], [5.16, 4.21, 2.52], [5.73, 1.99, 4.57], [7.57, 3.73, 4.62], [3.33, 7.86, 3.24], [2.26, 8.81, 6.92], [5.65, 4.31, 11.03], [8.3, 4.4, 2.07], [3.72, 9.34, 1.04], [2.26, 9.36, 9.96], [7.93, 1.67, 7.16], [0.42, 4.48, 8.79], [8.97, 6.54, 11.16], [5.18, 5.33, 8.77], [3.44, 3.05, 4.81], [7.36, 6.92, 9.15], [10.77, 4.74, 2.15], [4.31, 1.83, 10.27], [11.17, 9.67, 7.65], [1.77, 9.23, 4.65], [7.54, 8.44, 4.13], [4.32, 10.82, 3.45], [5.21, 0.66, 8.15], [10.69, 10.72, 4.97], [3.16, 2.97, 8.17], [11.06, 3.13, 0.18], [5.22, 8.35, 4.99], [5.51, 10.69, 10.64], [2.67, 0.32, 0.34], [3.75, 5.64, 4.73], [2.05, 0.51, 4.09], [8.29, 3.49, 10.84], [5.37, 6.88, 1.13], [2.71, 5.82, 9.35], [7.54, 8.84, 10.94], [6.07, 6.12, 3.85], [5.51, 10.98, 5.79], [8.21, 4.25, 8.11], [10.35, 7.97, 4.33]], "Si": [[10.28, 0.21, 1.4], [10.77, 6.81, 5.36], [8.38, 7.67, 10.15], [10.76, 8.19, 8.15], [4.64, 10.73, 7.16], [6.53, 7.32, 4.83], [1.05, 5.79, 9.47], [2.41, 9.93, 0.22], [5.43, 0.82, 9.72], [2.84, 1.76, 10.9], [11.18, 1.83, 10.44]]}}, "density": {"method": "The volume that VASP's r²SCAN+rVV10 gave after the learned potential's quench.", "known_error": "It was 4% from the measured density (root mean square) in 45 oxide glasses and dense films.", "g_per_cm3": 6.49}, "thermal_conductivity": {"method": "Calculated by the harmonic theory of Allen and Feldman, in r²SCAN+rVV10 without spin, by our plane-wave PAW DFT code. That relaxed the cell's atoms again at its volume, to 0.003 eV/Å, and found its force constants by perturbation theory, at 500 eV and Γ. They were interpolated to 4×4×4 wavevectors, with the long-ranged forces of the Born charges. A mode's diffusivity sums its couplings to the others by the heat flux, and we gave that sum's delta function a Gaussian's standard deviation of 1.2 meV, which is four spacings of the lower half of the modes. The modes have Bose–Einstein statistics, and the structure is frozen at every temperature. Anharmonicity, the long free paths of sound waves, any electrons' heat and a film's interfaces are left out.", "known_error": "It usually reads low, and it failed its check on films. For about 55 bulk oxide glasses at room temperature, it gave a median 0.8 of the measured value, and 0.65 to 1.1 for eight in ten. About a quarter of those were measured as diffusivities, which we multiplied by our own heat capacities. For 19 oxide and nitride films the median was 0.8 too, but that range was 0.5 to 1.6, and it predicted the changes between one laboratory's films no better than assuming none. In–Zn and In–Ga–Zn oxides read 0.45 to 0.75, and no oxide of Hf or Zr could be checked. Other temperatures are nearly unchecked, and the cold values can be much lower still, as Si₃N₄'s was at 100 K.", "at_300_k_w_per_m_k": 0.628, "along_x_y_and_z_at_300_k_w_per_m_k": [0.631, 0.614, 0.638], "by_temperature_w_per_m_k": {"100 K": 0.337, "150 K": 0.444, "200 K": 0.524, "250 K": 0.583, "300 K": 0.628, "400 K": 0.687, "500 K": 0.722, "600 K": 0.744}}, "dielectric_response": {"method": "Perturbation theory in r²SCAN+rVV10 by our DFT code, on a shifted 2×2×2 mesh, with the ions' part from the harmonic modes at Γ. One soft mode can dominate that part in a cell.", "known_error": "These weren't themselves checked against measurements. In 356 oxide cells both constants were a median 2% above those of a method in VASP, whose static constant erred by about 25% against measured oxides. That one was 1.6 to 1.8 times too high for five of nine films with much La or Zr, and only 0.4 to 0.6 of the four highest measured constants, those of Nb₂O₅, SrTa₂O₆, LaLuO₃ and a bismuth borate.", "electronic_dielectric_constant": 3.35, "static_dielectric_constant": 10.9, "mean_born_charges_e": {"Hf": 4.68, "O": -2.16, "Si": 3.53}}, "run_times": ["r²SCAN+rVV10 relaxation, perturbation theory with a field and Allen–Feldman sums in our DFT code (102 atoms): 786 s on 16 vCPUs (AMD EPYC)."]}